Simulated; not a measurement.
{"formula": "ZrTaAl4", "space_group": "F-43m", "property": "orbital make-up of the electronic states", "method": {"name": "r²SCAN, with Löwdin's projections of the states", "program": "our DFT code", "known_error": "In our tests on 61 crystals, our DFT code and VASP agreed within 0.05 eV on a centre and 1 point on a share nine times in ten, but another choice of orbitals often changes a share by 10 to 60% of itself, and typically moves a centre by 0.1 eV, or by 0.3 for an early metal's d and 0.7 for a metal's p."}, "notes": ["Our DFT code projects the states on free atoms' orbitals, made orthogonal by Löwdin's method, and our own script averages over energy, so counts and shares are approximate.", "A shell's centre is the mean energy of the middle 80% of its filled states, over all its element's atoms, and its marks are the means around their 10% and 90% points. Its count includes its share of the bonds, so a formally empty shell has one too.", "Energies are from the Fermi level, and states are counted down to −17 eV. A shell may have gaps between its marks, so its centre is a mean and needn't be a level. Weight in a distant band can pull a mark far out, and the centre too.", "Densities of states are of both spins, and are converged to about 5%, except beside narrow peaks and in dips. Those at the Fermi level are averaged over about 0.1 eV, so beside a steep edge they take in its tail.", "The rest of the states lies in shells that aren't named, such as most elements' outer s, or in no orbital, as between the atoms. Most metals' empty p shells aren't projected on, so their neighbours' counts and shares take in part of that weight.", "These states are calculated without spin–orbit coupling, which would split Ta 5d."], "values": {"filled_shells": {"Zr 4d": {"electrons_per_atom": 3.3, "centre_eV": -2.29, "lower_mark_eV": -5.6, "upper_mark_eV": -0.5}, "Ta 5d": {"electrons_per_atom": 4.2, "centre_eV": -2.14, "lower_mark_eV": -5.0, "upper_mark_eV": -0.6}, "Al 3p": {"electrons_per_atom": 2.3, "centre_eV": -4.43, "lower_mark_eV": -8.7, "upper_mark_eV": -1.7}}, "states_at_the_fermi_level_per_eV_per_atom": 0.37, "mean_states_per_eV_per_atom_in_ranges_from_the_fermi_level": {"−1.5 to 0 eV": 0.38, "−0.3 to 0 eV": 0.37, "0 to 0.3 eV": 0.48, "0 to 1.5 eV": 0.6}, "shares_at_the_fermi_level_percent": {"Zr 4d": 37, "Ta 5d": 29, "Al 3p": 20, "the rest": 15}, "states_at_the_fermi_level_per_eV_per_atom_of_its_element": {"Zr 4d": 0.83, "Ta 5d": 0.65, "Al 3p": 0.11}}, "structure": {"cell": {"a": 7.345}, "sites": [["Zr", "4a", 0, 0, 0], ["Ta", "4c", 0.25, 0.25, 0.25], ["Al", "16e", 0.6249, 0.6249, 0.6249]], "relaxed_in": "r²SCAN", "starting_structure": "a calculated one from the Alexandria database"}, "ground_state": {"method": "r²SCAN", "program": "our DFT code", "energy_above_hull_meV_per_atom": 69, "magnetic_order": "none"}, "notes_on_the_results": {"notes": ["Within 1.5 eV of the Fermi level the density of states, per eV and atom and averaged over about 0.1 eV, is highest (0.91) at the lower end of that range. Within 1.5 eV of the Fermi level it is lowest (0.074) at −0.55 eV."]}, "run_times": {"this_property": ["Our DFT code, r²SCAN single point with density of states (6 atoms, 9×9×9 k-mesh, 16×16×16 k-mesh for the density of states): 18 s on 4 vCPUs (AMD EPYC)."]}}